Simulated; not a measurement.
{"formula": "RbHoTe2", "space_group": "R-3m", "property": "relaxed structure and formation energy", "method": {"name": "r²SCAN+rVV10", "program": "our DFT code"}, "notes": ["A learned potential took the relaxation's first steps, and DFT finished it. No distortion of lower symmetry was looked for, except any that an order of spins or orbitals brings, so the crystal may be unstable against one.", "The values with spin–orbit coupling rest on a further run, with no atom moved. All the others leave it out. In our tests on six compounds, our DFT code and VASP differed by 0.01 eV per atom on average in the coupling's effect on the formation energy.", "The hull is built from a list of measured and predicted phases of these elements, in the same method. Most of those were relaxed by a learned potential and then loosely by DFT, which in a few left the potential's cell as it was.", "The formation energy is relative to bcc Rb, hcp Ho (taken without spin, though weak 5d moments would lower that metal by about 20 meV per atom in r²SCAN with 4f frozen) and trigonal Te.", "Ho is calculated as trivalent, with its 4f electrons held in the core, so their moment and levels are left out. Its PAW file is pslibrary's, regenerated with an added f projector that was set by agreement with VASP.", "Holding 4f in the core leaves false steps in formation energy from one lanthanide to the next. The energy above the hull mostly cancels these steps. A frozen 4f shell overstates the lanthanides' contraction. In our r²SCAN tests against measured cells, insulators' volumes were typically 2% too large with Pr or Nd and 1 to 2% too small with Dy to Tm, against 0.5% too large with Y, La or Lu.", "The gap in r²SCAN+rVV10 is typically 20 to 30% too narrow, by our tests.", "With spin–orbit coupling a gap in r²SCAN+rVV10 is usually too narrow, so it needn't be nearer the real one than the gap without.", "Its values with spin–orbit coupling are our DFT code's without it, plus the changes that VASP finds in r²SCAN, since our DFT code can't add it with our PAW files that hold 4f electrons in the core."], "values": {"formation_energy_eV_per_atom": -1.641, "energy_above_hull_meV_per_atom": 0, "band_gap_eV": 1.59, "gap_is_direct": false, "least_direct_gap_eV": 2.51, "density_g_per_cm3": 5.78, "volume_Å3_per_atom": 36.29, "magnetic_order_without_4f_moments": "none", "formation_energy_with_spin_orbit_eV_per_atom": -1.627, "band_gap_with_spin_orbit_eV": 1.28, "least_direct_gap_with_spin_orbit_eV": 2.15, "dimensions_of_bonding": 3, "is_polar": false, "nearest_neighbours_Å": {"Ho–Te": 3.08, "Rb–Te": 3.6}, "neighbours": {"Rb": "6 Te at 3.60 Å [RbTe₆ octahedron, angles 76 to 104°]", "Ho": "6 Te at 3.08 Å [HoTe₆ octahedron]", "Te": "3 Ho at 3.08 Å and 3 Rb at 3.60 Å"}, "lowest_mixture_of_other_formulas": [{"formula": "Ho2Te3", "space_group": "Fddd", "share_of_atoms": 0.625, "formation_energy_eV_per_atom": -1.662, "structure_is_from": "the Materials Project"}, {"formula": "Rb2Te", "space_group": "Pnma", "share_of_atoms": 0.375, "formation_energy_eV_per_atom": -1.198, "structure_is_from": "the Materials Project"}], "energy_above_that_mixture_meV_per_atom": -153}, "structure": {"cell": {"a": 4.459, "c": 25.293}, "sites": [["Rb", "3a", 0, 0, 0], ["Ho", "3b", 0, 0, 0.5], ["Te", "6c", 0, 0, 0.2336]], "relaxed_in": "r²SCAN+rVV10", "before_relaxation": {"source": "a calculated one, made by putting other elements into a structure from the Materials Project or the Crystallography Open Database and relaxing it with the learned potential PET-OMat", "space_group": "R-3m", "cell": {"a": 4.515, "c": 25.669}, "sites": [["Rb", "3a", 0, 0, 0], ["Ho", "3b", 0, 0, 0.5], ["Te", "6c", 0, 0, 0.2326]]}}, "notes_on_the_results": {"notes": ["Through its 6 Te, Ho shares edges with 6 Ho. That count leaves out Rb.", "An estimate puts this formula's other structure higher. It rests on a stored DFT result in our DFT code's r²SCAN, shifted by a fit to the scale of our DFT code's r²SCAN+rVV10. Only the shift depends on a structure that a learned potential relaxed. The nearest is in space group P6_3/mmc, and is estimated to lie about 5 meV per atom higher.", "The relaxed crystal is itself among the listed phases, one built by analogy with a form of RbSmTe₂.", "No moments survive from a start with parallel spins.", "The band gap is indirect, from Γ to the zone-boundary point k = (0, 0.5, 1). The least direct gap lies at Γ. Here k is in the reciprocal axes of the conventional cell.", "In VASP's r²SCAN, the gap with spin–orbit coupling is 1.33 eV, against 1.64 eV without it. Its band edges weren't searched for again with spin–orbit coupling, so its gap with that may be too wide."], "on_the_method": {"known_error": "On compounds with a large volume per atom in our tests, it missed measured formation enthalpies by 0.06 eV per atom and volumes by 1.7% on average. Its competing phases and elements may have used any of our builds. Put on one zero, their energies agreed within 0.13 meV per atom in nine of ten, but about one magnetic run in fifty ended in another state."}}, "run_times": {"relaxation_and_ground_state": ["The learned potential PET-OMat, first guess at the structure, which DFT may not use (4 atoms): 13 s on 4 vCPUs (Intel Xeon).", "Our DFT code, r²SCAN+rVV10 single point (4 atoms, 64 k-points, spin-polarised): 14 s on 4 vCPUs (Intel Xeon).", "Our DFT code, r²SCAN+rVV10 relaxation, 2 runs (4 atoms): 14 s (338 k-points, 3 steps) and 15 s (64 k-points, 5 steps) on 4 vCPUs (Intel Xeon).", "Our DFT code, r²SCAN+rVV10 single point with band energies, 2 runs (4 atoms, 64 k-points): 6 s (bands at 8 k-points) and 14 s (bands at 51 k-points) on 4 vCPUs (Intel Xeon)."]}}